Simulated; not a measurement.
{"formula": "YTaNbIr2", "space_group": "I-4m2", "property": "relaxed structure and formation energy", "method": {"name": "r²SCAN", "program": "dft", "known_error": "On alloys and other crystals with few anions or none in our tests, it missed measured formation enthalpies by 0.05 eV per atom and volumes by 1.5% on average. Its competing phases and elements may have used any of our builds. Put on one zero, their energies agreed within 0.13 meV per atom in nine of ten, but about one magnetic run in fifty ended in another state."}, "notes": ["A learned potential took the relaxation's first steps, and DFT finished it. No distortion of lower symmetry was looked for, except any that an order of spins or orbitals brings, so the crystal may be unstable against one.", "The values with spin–orbit coupling rest on a further run, with no atom moved. All the others leave it out.", "The hull is built from a list of measured and predicted phases of these elements, in the same method. Most of those were relaxed by a learned potential and then loosely by DFT, which in a few left the potential's cell as it was.", "In our tests the cohesive energies of 22 transition metals missed by 0.4 eV per atom on average, and a compound carries its elements' errors in proportion.", "The states at the Fermi level are averaged over about 0.1 eV.", "Our list of phases has no other structure of this formula, so none was compared."], "structure": {"cell": {"a": 4.413, "c": 10.499}, "sites": [["Y", "2a", 0, 0, 0], ["Ta", "2c", 0, 0.5, 0.25], ["Nb", "2d", 0, 0.5, 0.75], ["Ir", "4e", 0, 0, 0.3758]], "relaxed_in": "r²SCAN", "before_relaxation": {"source": "a calculated one from the Alexandria database", "space_group": "I-4m2", "cell": {"a": 4.436, "c": 10.529}, "sites": [["Y", "2a", 0, 0, 0], ["Ta", "2c", 0, 0.5, 0.25], ["Nb", "2d", 0, 0.5, 0.75], ["Ir", "4e", 0, 0, 0.376]]}}, "values": {"formation_energy_eV_per_atom": -0.679, "energy_above_hull_meV_per_atom": 68, "cohesive_energy_eV_per_atom": 7.23, "band_gap_eV": 0.0, "states_at_fermi_level_per_eV_per_atom": 0.65, "unenhanced_sommerfeld_coefficient_mJ_per_K2_per_mol_of_atoms": 1.53, "density_g_per_cm3": 12.14, "volume_Å3_per_atom": 20.44, "magnetic_order": "none", "formation_energy_with_spin_orbit_eV_per_atom": -0.688, "band_gap_with_spin_orbit_eV": 0.0, "states_at_fermi_level_with_spin_orbit_per_eV_per_atom": 0.66, "dimensions_of_bonding": 3, "is_polar": false, "nearest_neighbours_Å": {"Nb–Ir": 2.57, "Ta–Ir": 2.57, "Y–Ir": 3.38}, "neighbours": {"Y": "8 Ir at 3.38 Å, 4 Ta at 3.43 Å and 4 Nb at 3.43 Å", "Ta": "4 Ir at 2.57 Å, 4 Nb at 3.12 Å and 4 Y at 3.43 Å [distorted cuboctahedron]", "Nb": "4 Ir at 2.57 Å, 4 Ta at 3.12 Å and 4 Y at 3.43 Å [distorted cuboctahedron]", "Ir": "2 Ta at 2.57 Å, 2 Nb at 2.57 Å, 1 Ir at 2.61 Å and 4 Y at 3.38 Å"}, "lowest_mixture_of_other_formulas": [{"formula": "Y2TaIr3", "space_group": "P6_3/mmc", "share_of_atoms": 0.6, "formation_energy_eV_per_atom": -0.907, "structure_is_by_analogy": true}, {"formula": "TaNb2Ir", "space_group": "Ama2", "share_of_atoms": 0.4, "formation_energy_eV_per_atom": -0.507, "structure_is_from": "OQMD"}], "energy_above_that_mixture_meV_per_atom": 68}, "notes_on_the_results": {"notes": ["The formation energy is relative to hcp Y (ferromagnetic in r²SCAN, unlike the real metal; the moments lower that metal by about 40 meV per Y atom), bcc Ta, bcc Nb and fcc Ir.", "No lower state came from starting with parallel or opposed spins."]}, "run_times": {"relaxation_and_ground_state": ["The learned potential PET-MAD, first guess at the structure, which DFT may not use (5 atoms): 11 s on 4 vCPUs (Intel Xeon).", "r²SCAN single point, 11 runs: from 6 s (5 atoms, 432 k-points, light settings) to 61 s (10 atoms, 216 k-points, spin-polarised, light settings) on 4 vCPUs, summing to 3.8 min.", "r²SCAN single point (10 atoms, 256 k-points, spin-polarised, light settings): 36 s on 16 vCPUs (Intel Xeon).", "r²SCAN relaxation, 2 runs (5 atoms, 5 steps): 28 s (400 k-points) and 39 s (864 k-points) on 4 vCPUs (Intel Xeon).", "r²SCAN single point with band energies (5 atoms, 512 k-points, bands at 199 k-points): 65 s on 4 vCPUs (Intel Xeon).", "r²SCAN single point with density of states (5 atoms, 243 k-points, 1,944-point k-mesh for the density of states): 27 s on 4 vCPUs (Intel Xeon).", "r²SCAN+SOC single point with density of states (5 atoms, 243 k-points, 1,944-point k-mesh for the density of states): 9 s on 16 vCPUs (AMD EPYC).", "Together these used 38 vCPU-minutes."]}}